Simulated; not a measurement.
{"formula": "TaV2Sb", "space_group": "P4_2/mmc", "property": "magnetic ground state among collinear orders", "method": {"name": "r²SCAN", "program": "dft", "known_error": "On metals of V to Ni other than oxides and halides in our tests, it told rightly whether a magnet has a net moment or is an antiferromagnet in 82 of 96, made strong magnets' net moments 14% too large on average, and gave moments to 13 of 22 that have no magnetic order. Its competing phases and elements may have used any of our builds. Put on one zero, their energies agreed within 0.13 meV per atom in nine of ten, but about one magnetic run in fifty ended in another state."}, "notes": ["The moments are spins alone, and a site's is that within a sphere whose radius is about 0.4 of its atom's shortest bond.", "The values with spin–orbit coupling rest on a further run, with no atom moved and the spins started along c. All the others leave it out.", "Plain r²SCAN's moments in the antiferromagnetic metals that we tested were about right where the measured ones are large, but 1 to 2 μB too high where those are about 2 μB or less. Plain r²SCAN also gives moments, small or large, to many metals that have no magnetic order."], "caution": "Some of these results are doubtful; see the notes after them.", "structure": {"cell": {"a": 4.999, "c": 5.171}, "sites": [["Ta", "2e", 0, 0, 0.25], ["V", "4k", 0.2427, 0.5, 0.5], ["Sb", "2c", 0, 0.5, 0]], "relaxed_in": "r²SCAN", "starting_structure": "a calculated one from the Open Quantum Materials Database"}, "values": {"magnetic_order": "antiferromagnetic", "kind_of_order_is_decided_in_this_method": false, "net_moment_μB_per_formula_unit": 0.0, "site_moments_μB": {"V": [0.49, -0.49]}, "with_spin_orbit": {"sizes_of_spin_moments_μB": {"V": 0.47}}, "without_it_on_the_same_k_points": {"sizes_of_spin_moments_μB": {"V": 0.47}}, "list_of_orders": [{"order": "the ground state's order (spins opposed in all of the V–V pairs at 2.43 Å and half at 3.16 Å)", "energy_meV_per_magnetic_atom": -2.6}, {"order": "spins opposed in all of the V–V pairs at 2.43 Å (0.5 μB on only half of the V)", "energy_meV_per_magnetic_atom": -1.4}, {"order": "no moments", "energy_meV_per_magnetic_atom": 0}]}, "ground_state": {"method": "r²SCAN", "program": "dft", "energy_above_hull_meV_per_atom": 70}, "notes_on_the_results": {"notes": ["By their coarse meshes of k-points, the list's energies can be several meV off.", "The magnetic order is undecided, since the lowest states are too close to rank with confidence. The values are for one of them. Spins are opposed in all of the V–V pairs at 2.43 Å and in all at 2.57 Å. The spins form alternating (110) layers, 1.8 Å apart. DFT often gives a metal weak moments that the real one lacks, so this one's may not be real.", "This is the lowest state found from 13 collinear starts. The list's distances and energies, per V, are from rougher runs with fewer k-points, on the structure relaxed from parallel spins. With the full k-points, and relaxed only where that promised a gain, this state lies 1.4 meV per V below the state without moments. Relaxing this order promised next to no gain, so its structure is the one to which the parallel start relaxed."]}}